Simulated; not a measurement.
{"formula": "CaGe2O5", "space_group": "P-1", "property": "point defect", "of": {"defect": "La on Ca's site"}, "method": {"name": "HSE06 supercell at one k-point, with the atoms held where r²SCAN left them after a search in PBEsol, and corrected for its size", "program": "VASP 6.6.1, with our DFT code for the band gap and the permittivities, and pydefect 0.10.1 for the correction", "known_error": "Twenty donors' levels were 0.13 eV from measured ones on average, but the eight deeper than 0.1 eV were 0.3 off and the worst 1.2."}, "notes": ["Charges from +1 to −1 were calculated, in a supercell of 80 atoms whose images lie 9.9 Å apart. There, at one mean-value k-point, away from Γ, VASP relaxed eight defect structures with PBEsol, and then, with r²SCAN, the best at each charge that the defect held. A relaxation stops, often at its first step in the second functional, once it is predicted to gain under 4 meV more in the first or 8 meV in the second, and that gain is counted. One that runs out of steps may have up to 50 meV left. The size correction (after Kumagai and Oba) uses a static permittivity of 10.7 to 12.1 by axis.", "Where La has a partly filled d or f shell, its levels are less sure, since its structures and spins are r²SCAN's, and a hybrid too can misplace such a shell.", "A DX centre isn't ruled out, since the search has missed that deep state of charge −1 in other such donors. Only the nearest neighbours are listed, so longer bonds may be left out.", "The remaining notes are on the crystal's structure and ground state.", "The gap in r²SCAN is typically 20 to 30% too narrow, by our tests."], "caution": "Some of these results are doubtful; see the notes after them.", "structure": {"cell": {"a": 5.424, "b": 5.536, "c": 6.882, "alpha": 105.19, "beta": 101.96, "gamma": 106.73}, "sites": [["Ca", "2i", 0.3387, 0.6807, 0.2308], ["Ge", "1a", 0, 0, 0], ["Ge", "1b", 0, 0, 0.5], ["Ge", "2i", 0.3113, 0.6807, 0.7421], ["O", "2i", 0.068, 0.9299, 0.2459], ["O", "2i", 0.0787, 0.6851, 0.8849], ["O", "2i", 0.2597, 0.3571, 0.5812], ["O", "2i", 0.3, 0.8867, 0.589], ["O", "2i", 0.3777, 0.2346, 0.0656]], "relaxed_in": "r²SCAN", "starting_structure": "a measured one from the Crystallography Open Database"}, "values": {"host_band_gap_eV": 4.62, "stable_charges": [1, 0], "transition_levels": [{"charges": "+1/0", "above_valence_band_eV": 4.58, "below_conduction_band_eV": 0.04, "kind": "shallow donor"}]}, "ground_state": {"method": "r²SCAN", "program": "our DFT code", "energy_above_hull_meV_per_atom": 0, "magnetic_order": "none"}, "notes_on_the_results": {"notes": ["VASP then ran HSE06 on two of the defect's structures and on the perfect cell, with the atoms held. Those are the states that were stable in r²SCAN or might become so, and the hybrid hasn't tested any other charge. The valence-band top is the perfect cell's highest level, moved by r²SCAN's step from its k-point to the true top, and the gap of 4.6 eV is HSE06's by our DFT code.", "As the Fermi level rises through the gap, the defect's charge goes from +1 to 0. (+1/0) is shallow: no deeper state of its electron was found, and a hydrogen-like model with a calculated band mass of 0.36 free-electron masses binds it by roughly 0.039 eV. No negative state was found to be stable in the gap.", "Counting from the valence-band top, the study from r²SCAN's energies, in the same gap, has (+1/0) shallow, about 0.039 eV from the conduction-band bottom by a hydrogen-like model.", "At a charge of +1, it has 8 O at 2.36 to 2.74 Å, where Ca had 8 O at 2.29 to 2.85 Å.", "In HSE06 some of the charge is in a band at a charge of 0, so that state is left out.", "These further numbers aren't settled. A state at a charge of 0 isn't counted, since some of the charge is in a band. If it is counted, then by HSE06's own states, at +1 and 0, (+1/0) lies 0.45 eV inside the conduction band. The energy of so spread an electron depends on the cell. At its one k-point, the perfect crystal's lowest empty level lies 0.75 eV above the conduction-band bottom, and the electron gains up to 0.14 eV by exchange with itself.", "A shallow level's depth isn't the hybrid's own, since the model takes its mass and permittivity from the study in r²SCAN. HSE06 often makes so wide a gap too narrow, by a few tenths of an eV or, in the widest, by over 2 eV, so levels may lie further from one edge or both than is given, and one just inside the true gap may be missed.", "Another form of this crystal is 2 meV per atom lower, so this one may be unstable to a distortion that this supercell can't hold."]}, "run_times": {"this_property": ["Our DFT code, r²SCAN single point (16 atoms, 60 k-points): 7 s on 4 vCPUs (AMD EPYC).", "Our DFT code, HSE06 single point with band energies (16 atoms, 36 k-points, bands at 1 k-point): 27 s on 16 vCPUs (AMD EPYC).", "Our DFT code, r²SCAN single point with band energies (16 atoms, 120 k-points, bands at 4 k-points): 8 s on 16 vCPUs (AMD EPYC).", "Our DFT code, r²SCAN DFPT Γ-point phonons, permittivity and Born charges with their ground state (16 atoms, 60 k-points, 60-point k-mesh for the density and further k-points of its own for the field's response): 38 s on 16 vCPUs (AMD EPYC).", "pydefect, finite-size charge corrections, 15 runs: 2 to 4 s each on 4 vCPUs (AMD EPYC), summing to 45 s.", "Its runs, timed or not, include those on the perfect crystal, and the semilocal search for the defect's structures."]}}